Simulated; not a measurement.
{"material": "amorphous Si₇₆La₂₄ oxynitride with 18% N", "nominal_atomic_percent": {"La": 8.81, "N": 11.39, "O": 51.91, "Si": 27.89}, "how_its_cells_were_made": "The learned potential PET-MAD-S 1.6 cooled 6 melts of about 99 atoms (starting temperature 3800 to 4300 K) at 83 to 96 K/ps, with its pressure corrected to DFT's, to 45% of their starting temperature, and then to 300 K in a few ps. VASP, in r²SCAN+rVV10 without spin, then relaxed each glass's atoms and volume at 0 K. Springs kept the hot anions from pairing. So fast a quench leaves more disorder than a real glass has, and the composition may really crystallise or unmix.", "cell": "Number 5 of 6. One cell's values scatter about the glass's.", "atoms_in_the_cell": {"La": 9, "N": 11, "O": 51, "Si": 27}, "structure": {"method": "A learned potential's quench, last relaxed in r²SCAN+rVV10 by our DFT code.", "cubic_cell_side_angstrom": 11.209, "positions_angstrom": {"La": [[7.26, 4.97, 7.48], [2.61, 1.22, 7.45], [2.49, 4.91, 3.43], [0.61, 2.87, 0.22], [6.76, 5.77, 0.24], [10.35, 10.25, 1.44], [7.75, 1.04, 4.51], [6.25, 10.17, 1.12], [5.41, 9.76, 6.58]], "N": [[4.67, 0.74, 10.97], [0.19, 9.35, 10.38], [6.44, 1.9, 8.98], [3.81, 1.23, 3.1], [1.85, 0.83, 1.13], [3.32, 10.98, 5.52], [4.5, 8.28, 8.28], [2.52, 7.65, 10.28], [4.31, 3.85, 2.13], [7.93, 5.46, 2.46], [3.01, 9.71, 3.42]], "O": [[7.56, 2.16, 0.27], [1.27, 8.74, 1.41], [2.0, 9.47, 8.28], [5.44, 5.05, 6.26], [7.95, 0.36, 2.1], [7.25, 8.24, 9.33], [8.96, 1.37, 8.17], [10.01, 4.2, 7.01], [6.0, 6.08, 9.14], [3.91, 3.04, 7.29], [2.77, 3.42, 10.99], [9.75, 7.44, 2.12], [3.55, 9.96, 0.79], [9.67, 8.6, 5.83], [4.09, 3.39, 4.66], [0.41, 5.89, 5.75], [10.97, 3.05, 9.36], [8.85, 2.8, 2.57], [7.49, 2.79, 6.51], [0.94, 6.35, 2.72], [0.18, 6.72, 0.19], [9.9, 4.47, 4.27], [7.95, 7.8, 4.05], [7.08, 8.0, 6.52], [6.61, 10.61, 9.82], [3.55, 7.59, 1.67], [9.91, 11.13, 6.24], [5.21, 7.84, 10.85], [9.76, 10.36, 3.78], [10.36, 4.79, 1.66], [1.13, 4.8, 8.04], [7.02, 0.27, 6.72], [0.78, 2.45, 6.9], [0.74, 9.65, 5.27], [8.89, 6.18, 5.95], [2.82, 5.1, 5.93], [2.18, 0.15, 9.91], [7.13, 7.86, 1.58], [2.16, 7.1, 7.49], [4.61, 0.08, 8.21], [5.72, 10.6, 4.02], [1.53, 2.94, 2.76], [9.0, 10.01, 8.54], [1.25, 0.5, 3.79], [5.54, 3.63, 10.92], [6.26, 2.31, 3.56], [7.77, 4.2, 9.84], [4.17, 5.6, 0.19], [0.12, 0.06, 8.42], [10.03, 1.27, 0.81], [8.48, 9.74, 0.01]], "Si": [[8.15, 7.13, 2.6], [10.33, 9.92, 5.2], [0.09, 3.51, 7.87], [2.8, 9.04, 1.92], [10.94, 6.36, 1.72], [7.95, 9.66, 9.71], [9.81, 0.04, 7.86], [4.18, 4.1, 6.15], [2.11, 1.41, 2.68], [1.02, 8.08, 11.04], [2.86, 8.1, 8.58], [7.43, 1.6, 7.59], [4.16, 11.01, 3.98], [1.64, 5.74, 6.86], [6.87, 2.93, 10.24], [10.16, 5.17, 5.71], [3.09, 0.26, 0.12], [5.44, 0.57, 9.5], [8.59, 1.67, 1.39], [1.96, 10.45, 4.6], [1.05, 10.28, 9.34], [4.11, 3.93, 0.47], [3.79, 7.16, 0.11], [9.17, 4.4, 2.78], [8.34, 7.71, 5.61], [5.7, 7.65, 9.22], [4.74, 2.7, 3.27]]}}, "density": {"method": "The volume that VASP's r²SCAN+rVV10 gave after the learned potential's quench.", "known_error": "It was 4% from the measured density (root mean square) in 45 oxide glasses and dense films.", "g_per_cm3": 3.51}, "thermal_conductivity": {"method": "Calculated by the harmonic theory of Allen and Feldman, in r²SCAN+rVV10 without spin, by our plane-wave PAW DFT code. That relaxed the cell's atoms again at its volume, to 0.003 eV/Å, and found its force constants by perturbation theory, at 500 eV and Γ. They were interpolated to 4×4×4 wavevectors, with the long-ranged forces of the Born charges. A mode's diffusivity sums its couplings to the others by the heat flux, and we gave that sum's delta function a Gaussian's standard deviation of 1.4 meV, which is four spacings of the lower half of the modes. The modes have Bose–Einstein statistics, and the structure is frozen at every temperature. Anharmonicity, the long free paths of sound waves, any electrons' heat and a film's interfaces are left out.", "known_error": "It usually reads low, and it failed its check on films. For about 55 bulk oxide glasses at room temperature, it gave a median 0.8 of the measured value, and 0.65 to 1.1 for eight in ten. About a quarter of those were measured as diffusivities, which we multiplied by our own heat capacities. For 19 oxide and nitride films the median was 0.8 too, but that range was 0.5 to 1.6, and it predicted the changes between one laboratory's films no better than assuming none. In–Zn and In–Ga–Zn oxides read 0.45 to 0.75, and no oxide of Hf or Zr could be checked. Other temperatures are nearly unchecked, and the cold values can be much lower still, as Si₃N₄'s was at 100 K.", "at_300_k_w_per_m_k": 0.652, "along_x_y_and_z_at_300_k_w_per_m_k": [0.648, 0.631, 0.678], "by_temperature_w_per_m_k": {"100 K": 0.331, "150 K": 0.453, "200 K": 0.54, "250 K": 0.604, "300 K": 0.652, "400 K": 0.72, "500 K": 0.763, "600 K": 0.791}}, "dielectric_response": {"method": "Perturbation theory in r²SCAN+rVV10 by our DFT code, on a shifted 2×2×2 mesh, with the ions' part from the harmonic modes at Γ. One soft mode can dominate that part in a cell.", "known_error": "These weren't themselves checked against measurements. In 356 oxide cells both constants were a median 2% above those of a method in VASP, whose static constant erred by about 25% against measured oxides. That one was 1.6 to 1.8 times too high for five of nine films with much La or Zr, and only 0.4 to 0.6 of the four highest measured constants, those of Nb₂O₅, SrTa₂O₆, LaLuO₃ and a bismuth borate.", "electronic_dielectric_constant": 2.93, "static_dielectric_constant": 8.88, "mean_born_charges_e": {"La": 3.92, "N": -2.17, "O": -1.91, "Si": 3.19}}, "run_times": ["r²SCAN+rVV10 relaxation, perturbation theory with a field and Allen–Feldman sums in our DFT code (98 atoms): 466 s on 16 vCPUs (AMD EPYC)."]}